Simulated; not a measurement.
{"formula": "La2SiO5", "space_group": "P2_1/c", "property": "point defect", "of": {"defect": "Cl on O's site", "site": ["O", "4e", 0.112, 0.1269, 0.9531]}, "method": {"name": "r²SCAN supercell at one k-point, searched from several starting structures in PBEsol, corrected for its size, and set against HSE06's band edges", "program": "VASP 6.6.1, with our DFT code for the band edges and the permittivity, and pydefect 0.10.1 for the correction", "known_error": "Twenty donors' levels were 0.15 eV from measured ones on average, but the seven deeper than 0.1 eV were 0.4 off and the worst 1.4; formation energies were 0.5 eV off for Schottky and Frenkel pairs, nearly all in halides, and a like calculation of neutral oxygen vacancies was 0.8 eV off."}, "notes": ["The remaining notes are on the crystal's structure and ground state.", "The gap in r²SCAN is typically 20 to 30% too narrow, by our tests."], "caution": "Some of these results are doubtful; see the notes after them.", "values": {"host_band_gap_eV": 6.24, "stable_charges": null, "transition_levels": [{"charges": "+1/0", "above_valence_band_eV": null, "below_conduction_band_eV": null}], "formation_energy_with_fermi_level_at_valence_band_top_eV": {"+1": -2.07, "0": null}, "formation_energy_with_fermi_level_in_mid_gap_eV": 1.04, "growth_for_these_energies": {"favours_the_defect": "most", "chemical_potentials_from_elements_at_0_K_eV": {"Cl": -3.4, "O": -4.86}, "in_equilibrium_with": ["elemental Si", "solid LaOCl from the Materials Project", "solid La₃Si₂O₈Cl from the Materials Project"]}, "unpaired_electrons": {"+1": 0, "0": 1}}, "structure": {"cell": {"a": 9.307, "b": 7.591, "c": 7.023, "beta": 108.86}, "sites": [["La", "4e", 0.0106, 0.125, 0.233], ["La", "4e", 0.3895, 0.1566, 0.0947], ["Si", "4e", 0.299, 0.5755, 0.0421], ["O", "4e", 0.112, 0.1269, 0.9531], ["O", "4e", 0.1207, 0.6313, 0.9944], ["O", "4e", 0.2916, 0.0725, 0.3674], ["O", "4e", 0.3656, 0.0372, 0.7515], ["O", "4e", 0.4087, 0.7412, 0.0529]], "relaxed_in": "r²SCAN", "starting_structure": "a calculated one from the Materials Project"}, "ground_state": {"method": "r²SCAN", "program": "our DFT code", "energy_above_hull_meV_per_atom": 0, "magnetic_order": "none"}, "notes_on_the_results": {"notes": ["Charges from +1 to −3 were calculated, in a supercell of 64 atoms whose images lie 9.7 Å apart. There, at one mean-value k-point, away from Γ, VASP relaxed 20 defect structures with PBEsol, and then, with r²SCAN, the best at each charge that the defect held. A relaxation stops, often at its first step in the second functional, once it is predicted to gain under 4 meV more in the first or 8 meV in the second, and that gain is counted. One that runs out of steps may have up to 50 meV left. The size correction (after Kumagai and Oba) uses a static permittivity of 13.3 to 15.9 by axis. Of three sites it is on the one that is lowest at a charge of +1, by 0.47 and 1.14 eV in PBEsol. Its other charges were started only there, and on another site its levels may differ. Of the five sites that O has, only three were calculated.", "Aligned by the mean electrostatic potential, HSE06's valence-band top lies 0.71 eV below r²SCAN's, and its conduction-band bottom 0.40 eV above r²SCAN's, whose gap is 5.13 eV with the supercell's settings. Unless it is said below, a deep level stays put while those edges move, so its depth changes by that edge's shift.", "At a charge of +1, it has 4 La at 2.68 to 2.81 Å and 6 O at 2.84 to 3.16 Å, where O had 4 La at 2.39 to 2.46 Å and 6 O at 2.88 to 3.19 Å. At a charge of −2, with one unpaired electron and 69% of the atoms' spin on two La, it has 4 La at 2.57 to 2.89 Å and 2 O at 2.79 to 2.88 Å, where O had 4 La at 2.39 to 2.46 Å and 1 O at 2.88 Å, and lies 0.9 Å off the site. At a charge of −3, it has 4 La at 2.56 to 2.89 Å and 2 O at 2.83 to 2.86 Å, where O had 4 La at 2.39 to 2.46 Å and 1 O at 2.88 Å, and lies 0.9 Å off the site. At a charge of 0 the defect has the localised electron. It is shared by two La, which close from 3.65 to 3.32 Å and hold 56% and 38% of its orbital.", "The following capture's numbers are only for information, and aren't settled, since the energy of one of its two charges isn't. At a charge of 0 the defect can capture a hole from the valence-band top, which frees 5.19 eV. The atoms then move, by 3.9 amu^½ Å in mass-weighted distance, and give 0.98 eV to phonons, so the emission peaks at 4.21 eV. Of that relaxation, 0.36 eV is the correction for the cell's size, mostly for the ions' polarisation beyond it. The motion and its forces are only those within the cell. By the forces that set off that motion, the phonons' mean energy is 52 meV, and so the Huang–Rhys factor is 19. That makes the band 0.53 eV wide at half its height in the cold, and 0.61 eV at 300 K. The two states' parabolas cross 4.5 eV up, which is the classical barrier to capture without light. Any error in HSE06's gap passes into these energies.", "Much of the conduction-band bottom lies on La, whose 4f levels r²SCAN misplaces, so the defect's levels are less sure than usual.", "At a charge of 0 the electron settles on La, whose empty 4f levels r²SCAN puts too low, so that charge's energy and levels aren't settled. The closed shell at a charge of −1 came out unstable beside a stable open one, from whose structure it wasn't started. So a lower form or spin of it may have been missed, and its energy and levels aren't settled. A charge more negative than −1 would be unusual for this defect, and isn't counted. Its last electrons may be trapped on the host's atoms beside it. Whether a charge more negative than 0 is stable isn't known, since that turns on an energy that this method can't give.", "These numbers aren't settled, and are only for information. The charges that came out stable are +1, 0, −2 and −3. With the Fermi level at the valence-band top, the formation energy came out at 3.11 eV at a charge of 0, 9.19 eV at −1, 15.04 eV at −2 and 21.24 eV at −3. A localised carrier's energy is from an orbital of the distorted cell without it, and moves with its band edge from r²SCAN to HSE06. Counted from the valence-band top, the runs put the level (+1/0) at 5.19 eV, the level (0/−2) at 5.97 eV and the level (−2/−3) at 6.19 eV.", "Cl₂ and O₂ are taken as no richer than at 1000 K and 1 bar, and all else is at 0 K. With the Fermi level less than 2.07 eV above the valence-band top its energy is below zero, so it would form until it had pushed the Fermi level back.", "Only the nearest neighbours are listed, so longer bonds may be left out. HSE06 often makes so wide a gap too narrow, by a few tenths of an eV or, in the widest, by over 2 eV, so levels may lie further from one edge or both than is given, and one just inside the true gap may be missed. The edges' error also passes into the formation energies of charged states, and of those with a shallow or localised carrier.", "The remaining notes are on the crystal's structure and ground state.", "Learned potentials relaxed some other structures of this formula and put them higher, and DFT didn't calculate them, so one may still be lower."]}, "run_times": {"this_property": ["Our DFT code, r²SCAN single point (32 atoms, 24 k-points): 11 s on 4 vCPUs (AMD EPYC).", "Our DFT code, HSE06 single point with band energies (32 atoms, 12 k-points, bands at 4 k-points): 3.3 min on 16 vCPUs (AMD EPYC).", "Our DFT code, r²SCAN single point with band energies (32 atoms, 54 k-points, bands at 4 k-points): 13 s on 16 vCPUs (Intel Xeon).", "Our DFT code, r²SCAN DFPT Γ-point phonons, permittivity and Born charges with their ground state (32 atoms, 24 k-points, further k-points of its own for the field's response): 65 s on 16 vCPUs (AMD EPYC).", "pydefect, finite-size charge corrections, 28 runs: 2 to 4 s each on 4 vCPUs, summing to 69 s.", "Its runs, timed or not, include those on the perfect crystal, and any on an element, but not those behind its hull of competing phases."]}}